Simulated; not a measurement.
{"formula": "SrNi(SO4)2", "space_group": "R-3", "property": "band gap", "method": {"name": "HSE06, without phonons or spin–orbit coupling", "program": "dft", "known_error": "In our tests on 44 magnetic insulators of 3d metals, HSE06 missed the measured gap, mostly an edge of absorption, by 0.7 eV on average, and was usually too wide."}, "notes": ["The least direct gap is taken within one spin.", "Excitations within a partly filled d shell can absorb light far below this gap.", "Coordinates of k are in the reciprocal axes of the conventional cell.", "The remaining notes are on the crystal's structure and ground state.", "r²SCAN+U can choose the wrong magnetic order, or give one to a crystal that really has none."], "caution": "The crystal's structure or ground state is in some doubt; see the notes after the results.", "values": {"band_gap_eV": 5.83, "gap_type": "between opposite spins", "valence_top_at": "zone-boundary point k = (0.5, 0, 0.5)", "conduction_bottom_at": "Γ", "least_direct_gap_eV": 6.03, "least_direct_gap_at": "zone-boundary point k = (0, 0.5, 1)", "sizes_of_the_largest_moments_within_atomic_spheres_μB": {"Ni": 1.76}}, "structure": {"cell": {"a": 4.764, "c": 21.249}, "sites": [["Sr", "3a", 0, 0, 0], ["Ni", "3b", 0, 0, 0.5], ["S", "6c", 0, 0, 0.2459], ["O", "6c", 0, 0, 0.3158], ["O", "18f", 0.0083, 0.3002, 0.225]], "relaxed_in": "r²SCAN+U (U = 2.4 eV on Ni)", "starting_structure": "a calculated one from the Alexandria database"}, "ground_state": {"method": "r²SCAN+U", "program": "dft", "energy_above_hull_meV_per_atom": 23, "band_gap_eV": 4.51, "magnetic_order": "ferromagnetic", "kind_of_order_is_decided_in_this_method": false}, "notes_on_the_results": {"notes": ["The valence top is in the majority spin, and the conduction bottom in the other.", "The remaining notes are on the crystal's structure and ground state.", "The magnetic order is undecided, since the lowest states are too close to rank with confidence."]}, "run_times": {"this_property": ["HSE06 single point with band energies (12 atoms, 49 k-points, bands at 3 k-points, spin-polarised): 22 s on 16 vCPUs (AMD EPYC)."]}}